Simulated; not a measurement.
{"material": "Ti on 4H-SiC(000-1)", "family": "contacts to silicon carbide", "design": {"semiconductor": "4H-SiC", "face": "(000-1)", "contact": "Ti"}, "name": "Ti on 4H-SiC(000-1)", "semiconductor": "4H-SiC", "semiconductor_face": "(000-1)", "contact": "Ti", "contact_structure": "hcp", "contact_space_group": "P6_3/mmc", "spin": "none, so any magnetic order is left out", "terminating_element": null, "segregated_element": null, "method": "Periodic cells of alternating semiconductor and contact, each with two interfaces and its own orientation of the contact, which takes the strain. The learned potential PET-MAD chose each cell's endings and arrangement. Our DFT code then relaxed all but the semiconductor's middle in r²SCAN (PAW, 480 eV). A barrier joins r²SCAN's Fermi level to the bulk's HSE06 band edges through the electrostatic potential in that middle, with spin–orbit coupling in the valence edge. It is the named face's, and the interface energy is the mean of that face's and the opposite one's. The interface energy is against the bulk semiconductor and the strained contact, whose strain energy is the learned potential's, at the chemical potentials given, and against the pure element for any added atoms. A relaxation has settled once its forces are under 0.12 eV/Å and the next step promises under 0.03 eV, or once they are under 0.35 eV/Å and two steps have gained under 0.03 eV.", "check_against_measurements": {"summary": "This method failed its comparison with measurements on such contacts. Against 8 published barriers of cleanly laid or reacted contacts on bare 6H-SiC, it was 0.39 eV off (root mean square), and 0.18 eV too high on average. Seven more, on oxygen-covered 3C-SiC, were 0.71 eV too low. Over all 15, the difference between two contacts was 0.51 eV off, which is worse than the 0.41 eV of predicting none, and had the right sign in only 12 of 23 pairs that differ by 0.2 eV or more. Most compounds, and interface energies, are unchecked. The calculated gaps are 0.11 to 0.14 eV under the measured ones in Hara's thesis (Kyoto University). So these values are this method's, and aren't known to be a real contact's.", "properties": {}}, "notes": ["on this polar face the barrier is rough, as the potential's slope in the semiconductor's middle is followed in a straight line to the face", "every interface is clean and at 0 K; the search lets the outer 3 to 4 Å of each crystal mix, which for a reactive metal can take up most or all of the contact, as that may be only 11 Å thick", "the search is short and can miss the lowest arrangement, and the barriers have no image lowering or band bending", "the k-mesh is shifted to leave out the zone's centre, so states at a band's very edge aren't sampled; a negative barrier means that the Fermi level lies in the band, and its size is rough", "VASP supplied the band edges' small steps from the k-mesh to the true extrema, and the spin–orbit shift", "the search could add or remove outer atoms, so the element that meets the contact needn't be the one that usually ends this face"], "caution": "Some of these results are doubtful; see the notes after them.", "electron_barrier_eV": 0.65, "hole_barrier_eV": 2.48, "hse06_band_gap_eV": 3.14, "interface_energy_J_per_m2": -0.97, "values_are": "means over the cells", "cells_without_a_result": 0, "barrier_standard_error_eV": 0.19, "barrier_standard_error_is": "from the 0.27 eV by which such a contact's cells usually scatter", "chemical_potentials_against_the_elements_eV": {"Si": -0.36, "C": -0.36, "Ti": 0.0}, "cells": [{"contact_face": "(0001)", "contact_strains_percent": [4.8, 4.8], "area_angstrom2": 57.4, "formula": "C60Si57Ti42", "electron_barrier_eV": 0.74, "hole_barrier_eV": 2.4, "interface_energy_J_per_m2": -0.96, "rough_electron_barrier_at_the_opposite_face_eV": 1.15, "k_mesh": [4, 4, 1], "largest_force_eV_per_angstrom": 0.166, "relaxation_settled": true, "thickest_mixed_layer_angstrom": 1.7, "contact_atoms": 42, "contact_atoms_over_3.6_angstrom_from_the_semiconductors": 20, "structure_from_the_learned_potential": {"lattice_angstrom": [[6.152, 5.327, 0.0], [-7.689, 2.664, 0.0], [-3.3, -0.788, 33.427]], "species": ["Ti", "Ti", "Ti", "Ti", "Ti", "Ti", "Ti", "Si", "C", "C", "C", "C", "Ti", "Ti", "Ti", "Ti", "Ti", "Ti", "Ti", "Si", "Si", "Si", "Si", "Si", "Si", "Si", "C", "C", "C", "C", "C", "C", "C", "Si", "Si", "Si", "Si", "Si", "Si", "Si", "C", "C", "C", "C", "C", "C", "C", "Si", "Si", "Si", "Si", "Si", "Si", "Si", "C", "C", "C", "C", "C", "C", "C", "Si", "Si", "Si", "Si", "Si", "Si", "Si", "C", "C", "C", "C", "C", "C", "C", "Si", "Si", "Si", "Si", "Si", "Si", "Si", "C", "C", "C", "C", "C", "C", "C", "Si", "Si", "Si", "Si", "Si", "Si", "Si", "C", "C", "C", "C", "C", "C", "C", "Si", "Si", "Si", "Si", "Si", "Si", "Si", "C", "C", "C", "C", "C", "C", "C", "Si", "Si", "Si", "Si", "Si", "Si", "Si", "C", "C", "C", "C", "C", "C", "C", "Ti", "Ti", "Ti", "Ti", "Ti", "Ti", "Ti", "Ti", "Ti", "Ti", "Ti", "Ti", "Ti", "Ti", "Ti", "Ti", "Ti", "Ti", "Ti", "Ti", "Ti", "Ti", "Ti", "Ti", "Ti", "Ti", "Ti", "Ti"], "cartesian_positions_angstrom": [[-3.436, 5.848, -12.726], [-1.342, 2.106, -12.649], [1.505, 2.604, -12.289], [-4.804, 2.454, -12.352], [0.042, -0.144, -12.097], [2.945, 5.332, -12.161], [-0.249, 5.098, -12.157], [-2.785, 3.764, -11.717], [-1.536, 0.78, -11.096], [1.412, 6.152, -11.11], [-6.134, 3.516, -11.137], [2.965, 3.572, -11.104], [-3.049, 1.752, -9.927], [-0.016, 1.689, -9.89], [-4.638, 4.475, -9.955], [4.518, 4.427, -9.851], [0.074, 7.126, -9.83], [1.546, 4.485, -9.829], [-1.488, 4.489, -9.772], [-3.08, 3.554, -7.899], [-1.536, 6.233, -7.873], [-1.545, 0.888, -7.852], [0.004, 3.537, -7.879], [-6.147, 3.56, -7.853], [3.07, 3.547, -7.841], [1.55, 6.221, -7.842], [-1.539, 4.443, -7.28], [-4.608, 4.438, -7.252], [-3.072, 1.791, -7.25], [0.003, 7.11, -7.252], [-0.001, 1.772, -7.25], [4.61, 4.439, -7.251], [1.531, 4.436, -7.251], [0.0, 1.775, -5.347], [1.534, 4.441, -5.349], [-4.61, 4.441, -5.347], [4.613, 4.441, -5.348], [-3.073, 1.783, -5.347], [-1.538, 4.442, -5.367], [0.0, 7.107, -5.349], [-6.149, 3.554, -4.73], [3.074, 3.554, -4.731], [-3.072, 3.556, -4.732], [-1.537, 6.215, -4.736], [-1.538, 0.889, -4.731], [-0.003, 3.552, -4.735], [1.54, 6.218, -4.732], [-6.152, 3.552, -2.832], [3.076, 3.552, -2.832], [-3.076, 3.552, -2.832], [-1.538, 6.215, -2.832], [-1.538, 0.888, -2.832], [0.0, 3.552, -2.832], [1.538, 6.215, -2.832], [-4.614, 2.664, -2.209], [-3.076, 5.327, -2.209], [-1.538, 2.664, -2.209], [0.0, 5.327, -2.209], [0.0, 0.0, -2.209], [1.538, 2.664, -2.209], [3.076, 5.327, -2.209], [-4.614, 2.664, -0.315], [-3.076, 5.327, -0.315], [-1.538, 2.664, -0.315], [0.0, 5.327, -0.315], [0.0, 0.0, -0.315], [1.538, 2.664, -0.315], [3.076, 5.327, -0.315], [-6.152, 3.552, 0.315], [3.076, 3.552, 0.315], [-3.076, 3.552, 0.315], [-1.538, 6.215, 0.315], [-1.538, 0.888, 0.315], [0.0, 3.552, 0.315], [1.538, 6.215, 0.315], [-6.152, 3.552, 2.203], [3.076, 3.552, 2.203], [-3.076, 3.552, 2.203], [-1.538, 6.215, 2.203], [-1.538, 0.888, 2.203], [0.0, 3.552, 2.203], [1.538, 6.215, 2.203], [0.0, 1.776, 2.826], [1.538, 4.44, 2.826], [-4.614, 4.44, 2.826], [4.614, 4.44, 2.826], [-3.076, 1.776, 2.826], [-1.538, 4.44, 2.826], [0.0, 7.103, 2.826], [0.0, 1.775, 4.716], [1.539, 4.439, 4.715], [-4.614, 4.439, 4.714], [4.614, 4.439, 4.715], [-3.076, 1.775, 4.715], [-1.538, 4.44, 4.715], [0.0, 7.103, 4.716], [-6.15, 3.551, 5.357], [3.077, 3.55, 5.355], [-3.076, 3.552, 5.356], [-1.539, 6.215, 5.357], [-1.539, 0.886, 5.357], [-0.0, 3.552, 5.356], [1.538, 6.215, 5.355], [1.536, 6.214, 7.226], [-1.538, 6.212, 7.228], [0.0, 3.551, 7.228], [3.074, 3.55, 7.227], [-3.079, 3.549, 7.227], [-6.151, 3.548, 7.228], [-1.54, 0.886, 7.228], [1.537, 2.66, 7.861], [-0.001, -0.002, 7.86], [-1.539, 2.662, 7.859], [3.072, 5.326, 7.863], [0.001, 5.326, 7.862], [-4.615, 2.66, 7.866], [-3.078, 5.325, 7.86], [1.546, 2.663, 9.733], [-7.681, 2.658, 9.731], [-1.542, 2.656, 9.729], [3.068, 5.327, 9.737], [0.012, 5.335, 9.735], [-4.609, 2.656, 9.744], [-3.081, 5.322, 9.73], [-1.539, 0.883, 10.404], [-6.144, 3.548, 10.414], [0.002, 3.554, 10.401], [3.071, 3.548, 10.415], [-1.533, 6.218, 10.402], [-3.074, 3.543, 10.413], [1.54, 6.213, 10.433], [1.505, 4.396, 11.994], [0.006, 1.784, 11.916], [4.609, 4.429, 11.911], [-4.599, 4.413, 11.978], [-0.004, 7.145, 12.008], [-1.535, 4.464, 11.896], [-3.046, 1.744, 11.996], [-3.064, 5.315, 14.156], [-0.304, 0.116, 14.137], [-1.387, 2.847, 14.076], [-4.484, 2.472, 14.32], [1.56, 2.414, 14.236], [-0.046, 5.428, 14.201], [2.981, 5.152, 14.188], [-6.794, 2.375, 16.489], [1.425, 5.719, 16.52], [-4.373, 4.069, 16.516], [4.066, 4.121, 16.542], [-1.909, 1.602, 16.287], [-1.556, 4.657, 16.473], [0.803, 2.728, 16.876], [1.789, 0.741, 18.91], [-3.533, 2.114, 18.441], [-3.316, 5.208, 18.82], [-1.118, 0.34, 18.63], [-1.039, 3.202, 18.745], [-0.447, 6.053, 18.664], [2.118, 4.383, 18.765]]}, "structure_relaxed_in_r2scan": {"lattice_angstrom": [[6.152, 5.327, 0.0], [-7.689, 2.664, 0.0], [-3.473, -0.42, 33.526]], "species": ["Ti", "Ti", "Ti", "Ti", "Ti", "Ti", "Ti", "Si", "C", "C", "C", "C", "Ti", "Ti", "Ti", "Ti", "Ti", "Ti", "Ti", "Si", "Si", "Si", "Si", "Si", "Si", "Si", "C", "C", "C", "C", "C", "C", "C", "Si", "Si", "Si", "Si", "Si", "Si", "Si", "C", "C", "C", "C", "C", "C", "C", "Si", "Si", "Si", "Si", "Si", "Si", "Si", "C", "C", "C", "C", "C", "C", "C", "Si", "Si", "Si", "Si", "Si", "Si", "Si", "C", "C", "C", "C", "C", "C", "C", "Si", "Si", "Si", "Si", "Si", "Si", "Si", "C", "C", "C", "C", "C", "C", "C", "Si", "Si", "Si", "Si", "Si", "Si", "Si", "C", "C", "C", "C", "C", "C", "C", "Si", "Si", "Si", "Si", "Si", "Si", "Si", "C", "C", "C", "C", "C", "C", "C", "Si", "Si", "Si", "Si", "Si", "Si", "Si", "C", "C", "C", "C", "C", "C", "C", "Ti", "Ti", "Ti", "Ti", "Ti", "Ti", "Ti", "Ti", "Ti", "Ti", "Ti", "Ti", "Ti", "Ti", "Ti", "Ti", "Ti", "Ti", "Ti", "Ti", "Ti", "Ti", "Ti", "Ti", "Ti", "Ti", "Ti", "Ti"], "cartesian_positions_angstrom": [[-3.358, 5.667, -12.729], [-1.39, 2.298, -12.579], [1.538, 2.569, -12.368], [-4.765, 2.455, -12.361], [0.021, -0.048, -12.282], [2.931, 5.279, -12.282], [-0.283, 5.147, -12.127], [-2.878, 3.718, -11.444], [-1.566, 0.776, -11.204], [1.419, 6.125, -11.17], [-6.168, 3.509, -11.2], [2.981, 3.548, -11.185], [-3.078, 1.674, -9.979], [-0.034, 1.707, -9.987], [-4.708, 4.478, -9.968], [4.534, 4.408, -9.947], [0.052, 7.119, -9.891], [1.562, 4.463, -9.868], [-1.436, 4.518, -9.701], [-3.099, 3.544, -7.914], [-1.544, 6.256, -7.875], [-1.546, 0.89, -7.888], [0.021, 3.521, -7.874], [-6.162, 3.569, -7.881], [3.084, 3.552, -7.874], [1.545, 6.219, -7.867], [-1.538, 4.443, -7.278], [-4.616, 4.442, -7.24], [-3.076, 1.783, -7.236], [0.004, 7.116, -7.242], [-0.008, 1.767, -7.223], [4.611, 4.449, -7.228], [1.541, 4.436, -7.24], [-0.002, 1.774, -5.345], [1.539, 4.44, -5.354], [-4.614, 4.441, -5.354], [4.61, 4.446, -5.347], [-3.075, 1.782, -5.353], [-1.539, 4.441, -5.375], [0.003, 7.109, -5.354], [-6.151, 3.554, -4.714], [3.075, 3.553, -4.716], [-3.074, 3.556, -4.723], [-1.537, 6.217, -4.727], [-1.54, 0.892, -4.713], [-0.002, 3.554, -4.723], [1.539, 6.217, -4.72], [-6.152, 3.552, -2.832], [3.076, 3.552, -2.832], [-3.076, 3.552, -2.832], [-1.538, 6.215, -2.832], [-1.538, 0.888, -2.832], [0.0, 3.552, -2.832], [1.538, 6.215, -2.832], [-4.614, 2.664, -2.209], [-3.076, 5.327, -2.209], [-1.538, 2.664, -2.209], [0.0, 5.327, -2.209], [0.0, 0.0, -2.209], [1.538, 2.664, -2.209], [3.076, 5.327, -2.209], [-4.614, 2.664, -0.315], [-3.076, 5.327, -0.315], [-1.538, 2.664, -0.315], [0.0, 5.327, -0.315], [0.0, 0.0, -0.315], [1.538, 2.664, -0.315], [3.076, 5.327, -0.315], [-6.152, 3.552, 0.315], [3.076, 3.552, 0.315], [-3.076, 3.552, 0.315], [-1.538, 6.215, 0.315], [-1.538, 0.888, 0.315], [0.0, 3.552, 0.315], [1.538, 6.215, 0.315], [-6.152, 3.552, 2.203], [3.076, 3.552, 2.203], [-3.076, 3.552, 2.203], [-1.538, 6.215, 2.203], [-1.538, 0.888, 2.203], [0.0, 3.552, 2.203], [1.538, 6.215, 2.203], [0.0, 1.776, 2.826], [1.538, 4.44, 2.826], [-4.614, 4.44, 2.826], [4.614, 4.44, 2.826], [-3.076, 1.776, 2.826], [-1.538, 4.44, 2.826], [0.0, 7.103, 2.826], [-0.001, 1.775, 4.72], [1.537, 4.438, 4.72], [-4.614, 4.439, 4.72], [4.614, 4.439, 4.72], [-3.077, 1.776, 4.72], [-1.538, 4.438, 4.72], [-0.001, 7.103, 4.72], [-6.152, 3.551, 5.354], [3.076, 3.551, 5.354], [-3.077, 3.552, 5.355], [-1.538, 6.213, 5.354], [-1.54, 0.887, 5.354], [-0.0, 3.55, 5.354], [1.537, 6.214, 5.353], [1.536, 6.216, 7.24], [-1.54, 6.216, 7.242], [-0.002, 3.553, 7.241], [3.074, 3.553, 7.241], [-3.08, 3.553, 7.242], [-6.153, 3.552, 7.24], [-1.541, 0.888, 7.242], [1.536, 2.664, 7.858], [-0.002, 0.001, 7.858], [-1.54, 2.665, 7.858], [3.072, 5.328, 7.864], [-0.001, 5.329, 7.861], [-4.616, 2.662, 7.861], [-3.078, 5.328, 7.862], [1.541, 2.669, 9.746], [-7.687, 2.66, 9.745], [-1.542, 2.66, 9.745], [3.07, 5.324, 9.758], [0.006, 5.33, 9.751], [-4.613, 2.663, 9.753], [-3.083, 5.326, 9.754], [-1.539, 0.883, 10.391], [-6.151, 3.555, 10.396], [0.001, 3.554, 10.393], [3.067, 3.55, 10.402], [-1.539, 6.217, 10.391], [-3.078, 3.547, 10.396], [1.537, 6.216, 10.407], [1.508, 4.458, 11.986], [-0.004, 1.784, 11.91], [4.611, 4.412, 11.938], [-4.607, 4.423, 11.965], [-0.003, 7.124, 11.957], [-1.535, 4.452, 11.91], [-3.046, 1.771, 11.955], [-3.066, 5.205, 14.161], [-0.171, 0.087, 14.101], [-1.423, 2.772, 14.116], [-4.572, 2.442, 14.205], [1.555, 2.558, 14.133], [-0.144, 5.436, 14.213], [3.081, 5.271, 14.154], [-6.868, 2.423, 16.5], [1.508, 5.803, 16.454], [-4.259, 3.834, 16.558], [4.103, 3.963, 16.517], [-1.954, 1.489, 16.397], [-1.522, 4.6, 16.518], [0.946, 2.77, 16.715], [1.777, 0.922, 18.773], [-3.626, 1.923, 18.56], [-3.153, 5.047, 18.855], [-1.113, 0.126, 18.6], [-0.935, 3.071, 18.671], [-0.262, 6.059, 18.635], [2.186, 4.282, 18.688]]}}, {"contact_face": "(0001)", "contact_strains_percent": [4.8, 4.8], "area_angstrom2": 24.6, "formula": "C28Si27Ti18", "electron_barrier_eV": 0.57, "hole_barrier_eV": 2.57, "interface_energy_J_per_m2": -0.98, "rough_electron_barrier_at_the_opposite_face_eV": 1.02, "k_mesh": [6, 6, 1], "largest_force_eV_per_angstrom": 0.102, "relaxation_settled": true, "thickest_mixed_layer_angstrom": 1.2, "contact_atoms": 18, "contact_atoms_over_3.6_angstrom_from_the_semiconductors": 9, "structure_from_the_learned_potential": {"lattice_angstrom": [[4.614, 2.664, 0.0], [-4.614, 2.664, 0.0], [-1.516, -0.91, 35.819]], "species": ["Ti", "Ti", "Ti", "C", "Ti", "Ti", "Ti", "Si", "Si", "Si", "C", "C", "C", "Si", "Si", "Si", "C", "C", "C", "Si", "Si", "Si", "C", "C", "C", "Si", "Si", "Si", "C", "C", "C", "Si", "Si", "Si", "C", "C", "C", "Si", "Si", "Si", "C", "C", "C", "Si", "Si", "Si", "C", "C", "C", "Si", "Si", "Si", "C", "C", "C", "Si", "Si", "Si", "C", "C", "C", "Ti", "Ti", "Ti", "Ti", "Ti", "Ti", "Ti", "Ti", "Ti", "Ti", "Ti", "Ti"], "cartesian_positions_angstrom": [[-1.587, 2.643, -14.736], [1.525, 2.721, -14.73], [-4.583, 2.641, -14.727], [-3.079, 1.782, -13.518], [-1.587, 0.923, -12.318], [0.053, 3.582, -12.313], [-3.068, 3.498, -12.316], [-0.004, 0.005, -10.356], [1.539, 2.66, -10.355], [-1.533, 2.668, -10.354], [0.002, 3.555, -9.763], [-3.076, 3.551, -9.763], [-1.54, 0.891, -9.763], [0.001, 3.555, -7.865], [-3.076, 3.554, -7.864], [3.076, 3.555, -7.864], [0.0, 1.779, -7.26], [-1.538, 4.442, -7.259], [1.538, 4.442, -7.259], [0.0, 1.778, -5.35], [1.538, 4.442, -5.349], [-1.537, 4.441, -5.35], [1.538, 0.89, -4.727], [-1.538, 0.89, -4.728], [0.001, 3.553, -4.727], [1.538, 0.888, -2.832], [-1.538, 0.888, -2.832], [0.0, 3.552, -2.832], [-1.538, 2.664, -2.209], [0.0, 0.0, -2.209], [1.538, 2.664, -2.209], [-1.538, 2.664, -0.315], [0.0, 0.0, -0.315], [1.538, 2.664, -0.315], [1.538, 0.888, 0.315], [-1.538, 0.888, 0.315], [0.0, 3.552, 0.315], [1.538, 0.888, 2.203], [-1.538, 0.888, 2.203], [0.0, 3.552, 2.203], [0.0, 1.776, 2.826], [1.538, 4.44, 2.826], [-1.538, 4.44, 2.826], [-0.0, 1.775, 4.715], [1.538, 4.439, 4.715], [-1.538, 4.439, 4.715], [1.538, 0.887, 5.355], [-1.538, 0.887, 5.356], [-0.0, 3.551, 5.356], [3.075, 3.55, 7.227], [-3.077, 3.549, 7.227], [-0.001, 3.549, 7.227], [1.537, 2.661, 7.862], [-4.614, 2.661, 7.862], [-1.539, 2.662, 7.862], [1.54, 2.661, 9.734], [-4.612, 2.662, 9.734], [-1.536, 2.661, 9.734], [-3.074, 3.55, 10.413], [0.002, 3.549, 10.413], [-1.536, 0.886, 10.413], [-3.074, 1.773, 11.952], [-1.536, 4.437, 11.953], [0.002, 1.773, 11.957], [-1.544, 2.655, 14.204], [1.547, 2.657, 14.203], [0.004, 5.307, 14.203], [0.001, 1.769, 16.501], [1.534, 4.43, 16.509], [-1.536, 4.432, 16.508], [-1.528, 2.641, 18.782], [0.01, 5.325, 18.785], [1.555, 2.637, 18.783]]}, "structure_relaxed_in_r2scan": {"lattice_angstrom": [[4.614, 2.664, 0.0], [-4.614, 2.664, 0.0], [-1.533, -0.896, 35.7]], "species": ["Ti", "Ti", "Ti", "C", "Ti", "Ti", "Ti", "Si", "Si", "Si", "C", "C", "C", "Si", "Si", "Si", "C", "C", "C", "Si", "Si", "Si", "C", "C", "C", "Si", "Si", "Si", "C", "C", "C", "Si", "Si", "Si", "C", "C", "C", "Si", "Si", "Si", "C", "C", "C", "Si", "Si", "Si", "C", "C", "C", "Si", "Si", "Si", "C", "C", "C", "Si", "Si", "Si", "C", "C", "C", "Ti", "Ti", "Ti", "Ti", "Ti", "Ti", "Ti", "Ti", "Ti", "Ti", "Ti", "Ti"], "cartesian_positions_angstrom": [[-1.576, 2.644, -14.777], [1.535, 2.701, -14.775], [-4.581, 2.644, -14.772], [-3.076, 1.776, -13.577], [-1.595, 0.92, -12.334], [0.056, 3.583, -12.334], [-3.076, 3.49, -12.339], [-0.003, 0.003, -10.378], [1.538, 2.659, -10.377], [-1.535, 2.667, -10.378], [-0.0, 3.552, -9.752], [-3.076, 3.552, -9.75], [-1.538, 0.889, -9.752], [-0.0, 3.551, -7.869], [-3.076, 3.553, -7.868], [3.076, 3.552, -7.869], [-0.0, 1.776, -7.248], [-1.538, 4.44, -7.248], [1.538, 4.44, -7.25], [-0.0, 1.776, -5.352], [1.538, 4.44, -5.353], [-1.538, 4.44, -5.352], [1.538, 0.888, -4.721], [-1.538, 0.888, -4.721], [-0.0, 3.552, -4.721], [1.538, 0.888, -2.832], [-1.538, 0.888, -2.832], [0.0, 3.552, -2.832], [-1.538, 2.664, -2.209], [0.0, 0.0, -2.209], [1.538, 2.664, -2.209], [-1.538, 2.664, -0.315], [0.0, 0.0, -0.315], [1.538, 2.664, -0.315], [1.538, 0.888, 0.315], [-1.538, 0.888, 0.315], [0.0, 3.552, 0.315], [1.538, 0.888, 2.203], [-1.538, 0.888, 2.203], [0.0, 3.552, 2.203], [0.0, 1.776, 2.826], [1.538, 4.44, 2.826], [-1.538, 4.44, 2.826], [0.0, 1.775, 4.72], [1.538, 4.439, 4.72], [-1.537, 4.439, 4.72], [1.539, 0.888, 5.356], [-1.538, 0.888, 5.357], [0.0, 3.55, 5.357], [3.077, 3.55, 7.242], [-3.075, 3.551, 7.242], [0.0, 3.55, 7.242], [1.539, 2.663, 7.868], [-4.612, 2.662, 7.868], [-1.538, 2.662, 7.868], [1.54, 2.662, 9.757], [-4.612, 2.662, 9.757], [-1.536, 2.662, 9.757], [-3.074, 3.55, 10.409], [0.002, 3.55, 10.41], [-1.536, 0.886, 10.41], [-3.073, 1.774, 11.945], [-1.536, 4.437, 11.949], [0.002, 1.773, 11.948], [-1.536, 2.649, 14.172], [1.536, 2.659, 14.172], [0.009, 5.314, 14.174], [-0.0, 1.776, 16.425], [1.539, 4.431, 16.433], [-1.542, 4.432, 16.423], [-1.539, 2.655, 18.664], [-0.002, 5.33, 18.658], [1.552, 2.645, 18.664]]}}], "notes_on_the_results": {"notes": ["the chemical potentials given are in the middle of the range that the two crystals allow; the search could add or remove atoms at those, as if from a reservoir, and the interface energy includes what that gained; had the two crystals been their only source, with pure elements left over, the same cells would give about −0.8 J/m², or less if those elements reacted in turn", "in 1 of its 2 cells the two crystals have mixed, so the interface isn't abrupt: the barrier there is that of the mixed layer found, and not of the contact's own crystal and face, and the interface energy includes the heat of that reaction, as far as this thin cell and short search let it go"]}, "run_times": ["structure search with the learned potential PET-MAD, 2 runs (73 to 159 atoms): 244 to 471 s each on 16 vCPUs (Intel Xeon).", "r²SCAN relaxation in our DFT code, 2 runs (73 to 159 atoms): 59 to 208 s each on 16 vCPUs (AMD EPYC).", "r²SCAN single point in our DFT code (159 atoms): 545 s on 16 vCPUs (AMD EPYC).", "r²SCAN single point in our DFT code (73 atoms): 54 s on 16 vCPUs (Intel Xeon)."]}